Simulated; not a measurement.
{"formula": "V6MoFe", "space_group": "Cmmm", "property": "optical response and colour of a metal", "method": {"name": "r²SCAN", "program": "dft", "known_error": "In our tests on 21 metals, its reflectance near 633 nm missed the measured one by 4 percentage points in the median, but by 19 to 28 in copper, TiN and AuAl₂, and in an earlier test by 38 in VN."}, "notes": ["The spectrum is that of independent particles, without local fields or spin–orbit coupling. The free electrons' damping isn't calculated, but taken as 0.1 eV. The transitions between bands are smeared by 0.1 eV, and their lifetimes, which would smooth peaks and dips, are left out.", "A reflectance is a flat surface's at normal incidence, and the colour is that of its mirror reflection in daylight. They and ε are means over polarisations. The film is free-standing and has that mean ε, and the sunlight is AM1.5G. The sphere is far smaller than the wavelength, and a value for a range is a mean over photon energy. The dip is the lowest clear local minimum from 390 to 750 nm, and its place is only rough.", "These are the figures of the magnetic order that is given, and can change much with that order. The plasma energy and colour can be far off if the moments are false.", "The lowest plasmon is taken as the first energy at which ε₁ rises through zero with an ε₂ under 2, or under 5 if that zero is sharp. The strongest peak of energy loss can lie far higher. Over 8 eV ε₁ often grazes zero, so the plasmon can be many eV wide, and another zero could have counted. Its energy hasn't been tested against measurement.", "The remaining notes are on the crystal's structure and ground state.", "r²SCAN puts the magnetic metals Cr, Fe and Co too low in energy beside many of their compounds, so one that has been made can seem unstable, most of all where that element is among its competing phases.", "r²SCAN can give a metal moments that are too large, or that the real one lacks, and can choose the wrong order."], "caution": "The crystal's structure or ground state is in some doubt; see the notes after the results.", "values": {"unscreened_plasma_energy_of_free_electrons_eV": 5.41, "least_unscreened_plasma_energy_over_polarisations_eV": 4.95, "polarisation_of_plasmon_and_onset": "along a", "lowest_plasmon_eV": 10.76, "interband_onset_eV": null, "reflectance_percent": {"450 nm": 55, "550 nm": 58, "633 nm": 62, "650 nm": 62}, "permittivity_at_633_nm": {"ε1": -4.2, "ε2": 28}, "dip_in_reflectance": {"wavelength_nm": 460, "reflectance_percent": 55}, "interband_ε2": {"0.5 eV": 93, "0.75 eV": 66, "1 eV": 49, "1.25 eV": 37, "1.5 eV": 33, "2 eV": 27, "3 eV": 23, "5 eV": 10}, "plasmonic_quality_−ε1/ε2_at_633_nm": 0.15, "colour_CIELAB": {"L*": 81, "a*": 1, "b*": 3, "C*": 3}, "sunlight_absorbed_by_an_opaque_piece_percent": 34, "daylight_through_a_10_nm_film_percent": 17, "width_of_hyperbolic_range_eV": 0.0, "absorption_of_a_small_sphere_in_water_um2_per_um3": {"400 to 700 nm": 11, "700 to 1350 nm": 3.7}, "mean_interband_ε2_from_800_to_2500_nm": 52}, "structure": {"cell": {"a": 5.921, "b": 8.538, "c": 4.156}, "sites": [["V", "4e", 0.25, 0.25, 0], ["V", "4h", 0.2535, 0, 0.5], ["V", "4j", 0, 0.2525, 0.5], ["Mo", "2a", 0, 0, 0], ["Fe", "2b", 0.5, 0, 0]], "relaxed_in": "r²SCAN", "starting_structure": "a calculated one from the Alexandria database"}, "ground_state": {"method": "r²SCAN", "program": "dft", "energy_above_hull_meV_per_atom": 32, "magnetic_order": "ferrimagnetic", "kind_of_order_is_decided_in_this_method": false}, "notes_on_the_results": {"notes": ["The free electrons' plasma energy is 5.41 eV (5.9 along a, 5.3 along b and 5.0 along c). The plasmon is given for light polarised along a, where the crystal conducts best. That polarisation's ε₁ first rises through zero at 2.57 eV, but with an ε₂ of 21 that is too damped to count as a plasmon. The lowest zero that is sharp, or has little loss, is the plasmon at 10.76 eV.", "Up to 8 eV, the mean ε₂ of the transitions between bands has a local peak of 4.5 at 7.5 eV. For light polarised along a, the ε₂ of the transitions between bands is already over 1 at 0.3 eV, the lowest energy that is looked at, so no onset is given. A clear window, in which it stays under 1 just above the plasmon, is looked for only where the plasmon lies under 5 eV.", "The absorption of a small sphere of it in water has no strong, clear peak between 0.5 and 5 eV, but rises to 31 μm² per μm³ by 5 eV. The sphere's plasmon needs ε₁ near −3.5 and a small ε₂.", "From 2.25 eV to 2.87 eV, ε₁ is negative for one polarisation and positive for another, and that is the widest of several such stretches. But to count as hyperbolic it has to be larger in size than ε₂ in both, and no such range is 0.05 eV wide. Within that stretch it comes nearest at 2.62 eV, where ε is 0.64 + 21i along a, 0.62 + 23i along b and −0.67 + 25i along c.", "The remaining notes are on the crystal's structure and ground state.", "The magnetic order is undecided, since the lowest states are too close to rank with confidence."]}, "run_times": {"this_property": ["r²SCAN single point with independent-particle optics (8 atoms, 864 k-points, 432-point k-mesh for the optics, 130 bands, k·p interpolation between the k-points, spin-polarised): 69 s on 16 vCPUs (Intel Xeon)."]}}